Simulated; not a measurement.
{"formula": "Y2RhIrAl", "space_group": "Imm2", "property": "phonon-limited electrical resistivity", "method": {"name": "Harmonic phonons and their coupling to the electrons by linear response in PBEsol, with spin–orbit coupling, and then the Boltzmann equation, whose result our own script scales to the converged plasma energy", "program": "dft", "known_error": "In our tests on 16 heavy metals it gave 0.6 to 1.3 times the measured resistivities, and typically 0.85 times."}, "notes": ["Rh and Ir are ordered here on sites with like surroundings, over which a real sample may mix them at random. The resistivity is the ordered model's. Scattering by disorder is left out, and can far outweigh the phonons', so the disordered alloy's may be many times higher.", "The mesh of phonons stands for a supercell 12 Å wide. The electrons' smearing of 0.4 eV, with which the phonons were calculated, can hide a weak charge-density wave. For the sums over the Fermi surface, the phonons and their coupling were interpolated onto a much denser mesh.", "The resistivity that is given without an axis is the inverse of the conductivity's mean over directions, the mean free path is a mean too, and the plasma energy a root mean square.", "In our tests on 19 superconductors, which were without spin–orbit coupling, λ in PBEsol missed the value inferred from experiment by a factor of 1.4 on average.", "It's in PBEsol since we don't run r²SCAN's linear response with spin–orbit coupling."], "caution": "Some of these results are doubtful; see the notes after them.", "structure": {"cell": {"a": 4.077, "b": 8.465, "c": 5.833}, "sites": [["Y", "4d", 0, 0.3019, 0], ["Rh", "2a", 0, 0, 0.2526], ["Ir", "2a", 0, 0, 0.7408], ["Al", "2b", 0, 0.5, 0.4956]], "relaxed_in": "r²SCAN", "starting_structure": "a calculated one from the Open Quantum Materials Database"}, "values": {"resistivity_300K_microohm_cm": 48, "resistivity_by_axis_300K_microohm_cm": {"a": 24, "b": 83, "c": 110}, "resistivity_rise_300K_percent_per_K": 0.35, "resistivity_77K_microohm_cm": 8.6, "resistivity_of_8nm_wire_along_best_of_three_axes_300K_microohm_cm": 30, "current_weighted_mean_free_path_300K_nm": 5.1, "drude_lifetime_300K_fs": 11, "electronic_thermal_conductivity_by_wiedemann_franz_300K_W_per_m_K": 15, "plasma_energy_eV": 3.0, "plasma_energy_by_axis_eV": {"a": 4.3, "b": 2.3, "c": 2.0}, "root_mean_square_fermi_speed_1e6_m_per_s": 0.37, "states_of_both_spins_at_fermi_level_per_eV_per_atom": 0.5, "electron_phonon_coupling_lambda": 0.44, "transport_electron_phonon_coupling": 0.4, "phonon_energy_below_which_half_of_the_transport_coupling_lies_meV": 14, "phonon_energy_below_which_half_of_the_resistivity_at_77K_lies_meV": 12}, "ground_state": {"method": "r²SCAN", "program": "dft", "energy_above_hull_meV_per_atom": 0, "magnetic_order": "none"}, "notes_on_the_results": {"notes": ["The values aren't for the structure given, but for the one to which it relaxes again in PBEsol without spin–orbit coupling, where its volume is 2.4% smaller.", "In μΩ cm, the resistivity is 1207 times the transport coupling, λ_tr, over the square of the plasma energy in eV, times 0.97 for how fully 300 K excites the phonons, and times 0.97 for the rest: the current favours the states that scatter least, and the bands change within kT of the Fermi level. The rise with temperature and the value at 77 K are by Ziman's formula, which at 77 K lay 10 to 80% above the full Boltzmann equation in our tests.", "The wire is a square one along a, the best of three directions at right angles, whose walls scatter every electron diffusely. Wires in other directions may differ: in our two tests on cubic metals, they gave up to 7% more in NiAl, and about twice as much in ReO₃.", "The mean free path isn't scaled to the converged plasma energy, and its convergence with the mesh for the Fermi surface wasn't checked. With an eighth of the points on the mesh for the Fermi surface, the resistivity comes out within 1%, and the wire's differs by under 1%. The full mesh's density of states is within 3% of the converged one. The phonons' own mesh wasn't refined. At q = (0, 0.5, 0.5) and q = (0.5, 0.5, 0) in the reciprocal axes of the cell that is given, where a distortion would double the primitive cell, the phonons are merely interpolated, so an instability there could be missed."]}, "run_times": {"this_property": ["PBEsol single point, 2 runs (5 atoms): 8 s (96 k-points) and 24 s (864 k-points) on 4 vCPUs (Intel Xeon).", "PBEsol relaxation (5 atoms, 576 k-points, 6 steps): 22 s on 4 vCPUs (Intel Xeon).", "PBEsol+SOC DFPT electron–phonon coupling with its ground state, Boltzmann resistivity and Eliashberg equations (5 atoms, 432 k-points, 16-point q-mesh, 8,192-point fine k- and q-mesh): 3.9 h on 60 vCPUs (Intel Xeon).", "Together these used 236 vCPU-hours."]}}